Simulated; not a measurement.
{"material": "amorphous Fe₈₂P₁₈", "nominal_atomic_percent": {"Fe": 82.0, "P": 18.0}, "how_its_cells_were_made": "The learned potential PET-OMat-S 1.0 cooled 4 melts of about 100 atoms (starting temperature 1500 to 1700 K) at 17 to 19 K/ps, with its pressure corrected to DFT's, to 45% of their starting temperature, and then to 300 K in a few ps. VASP, in r²SCAN at one k-point, with collinear spin from a ferromagnetic start, then relaxed each glass's atoms and volume at 0 K. So fast a quench leaves more disorder than a real glass has, and the composition may really crystallise or unmix.", "cell": "Number 1 of 4. One cell's values scatter about the glass's.", "atoms_in_the_cell": {"Fe": 82, "P": 18}, "structure": {"method": "A learned potential's quench, relaxed in r²SCAN by VASP.", "cubic_cell_side_angstrom": 10.594, "positions_angstrom": {"Fe": [[2.47, 8.88, 4.07], [10.44, 0.09, 7.02], [4.12, 9.28, 5.83], [0.48, 3.09, 10.01], [7.28, 7.39, 7.05], [9.97, 0.98, 9.29], [0.84, 10.01, 0.41], [1.38, 4.63, 4.87], [6.52, 3.28, 6.19], [9.87, 5.55, 9.91], [6.59, 0.36, 4.03], [0.13, 9.79, 4.76], [3.11, 6.77, 5.39], [4.51, 2.05, 10.0], [8.08, 8.38, 4.52], [6.99, 8.09, 0.13], [3.43, 4.57, 2.92], [2.02, 8.54, 9.49], [2.95, 3.75, 0.57], [0.3, 2.36, 7.53], [8.38, 1.75, 7.31], [3.04, 9.63, 1.8], [9.3, 3.74, 6.24], [0.43, 7.14, 8.37], [4.26, 4.37, 5.32], [5.44, 5.56, 7.16], [2.17, 0.46, 5.83], [8.67, 7.69, 9.07], [0.48, 4.69, 7.83], [9.37, 6.15, 5.97], [4.46, 4.98, 9.4], [2.85, 5.13, 7.27], [6.75, 7.16, 2.75], [2.54, 3.2, 8.87], [3.69, 7.33, 7.81], [8.79, 10.02, 0.25], [1.18, 3.31, 2.45], [6.33, 10.44, 10.39], [4.15, 7.05, 2.56], [7.82, 1.78, 10.1], [10.44, 7.76, 0.19], [3.85, 0.48, 3.85], [2.07, 5.83, 9.62], [1.34, 0.76, 3.04], [7.97, 10.04, 8.28], [9.17, 0.1, 3.13], [1.58, 8.65, 6.5], [10.18, 1.41, 1.02], [9.68, 4.34, 3.92], [5.56, 2.79, 3.73], [6.18, 0.9, 6.33], [9.61, 8.44, 6.68], [7.24, 5.28, 4.97], [9.18, 8.29, 2.26], [2.0, 7.52, 1.26], [7.98, 2.37, 4.51], [4.0, 1.0, 7.76], [5.5, 7.11, 5.21], [7.53, 1.66, 1.94], [0.05, 1.93, 5.1], [5.92, 5.76, 0.85], [7.34, 5.74, 9.27], [8.43, 6.24, 1.08], [4.13, 7.74, 10.39], [2.14, 1.43, 0.5], [5.55, 9.36, 8.15], [9.53, 3.79, 1.26], [1.8, 0.76, 8.75], [2.66, 2.6, 4.23], [4.59, 3.23, 7.6], [5.62, 3.25, 1.17], [6.38, 3.55, 9.08], [7.45, 4.3, 2.65], [5.18, 9.03, 3.63], [2.32, 2.88, 6.53], [8.5, 0.01, 5.59], [5.15, 0.64, 1.78], [7.21, 9.62, 2.12], [3.8, 10.24, 10.11], [8.98, 3.64, 8.8], [0.08, 6.02, 2.33], [0.27, 7.35, 4.46]], "P": [[4.29, 1.95, 5.65], [8.8, 6.38, 3.57], [2.07, 6.43, 3.34], [3.64, 5.81, 0.8], [6.47, 9.25, 5.9], [5.75, 7.17, 8.92], [9.74, 2.3, 3.0], [10.34, 9.32, 8.94], [0.68, 9.18, 2.54], [0.96, 4.86, 0.74], [7.61, 4.13, 0.28], [5.19, 8.91, 1.35], [3.16, 9.6, 7.87], [3.58, 2.29, 2.19], [5.49, 5.32, 3.48], [7.76, 5.03, 7.26], [6.21, 1.22, 8.53], [1.04, 6.42, 6.39]]}}, "density": {"method": "The volume that VASP's r²SCAN gave after the learned potential's quench.", "known_error": "Against 31 measured amorphous metals it was 3% high on average, and its root-mean-square error in a change was 9%.", "g_per_cm3": 7.17}}